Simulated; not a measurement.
{"formula": "Ag2CdSiSe2S2", "space_group": "Fmm2", "property": "band gap under pressure", "method": {"name": "r²SCAN, from cells of slightly less and more volume with the shape and atoms relaxed, at 0 K", "program": "dft", "known_error": "In our tests of r²SCAN on nine mostly stiff crystals without moments, the gap's dE/d ln V was on average 1.0 eV from the measured one and its dE/dP 7 meV per GPa, though a soft crystal's error per GPa can be many times that."}, "notes": ["The remaining notes are on the crystal's structure and ground state.", "r²SCAN puts Cu's and Ag's filled d levels too high, so such a compound's gap is typically 0.6 to 1.1 eV too narrow, and can close."], "structure": {"cell": {"a": 7.944, "b": 8.165, "c": 11.811}, "sites": [["Ag", "8b", 0.25, 0.25, 0], ["Cd", "4a", 0, 0, 0.2357], ["Si", "4a", 0, 0, 0.7329], ["Se", "8c", 0, 0.2212, 0.8516], ["S", "8d", 0.2168, 0, 0.6246]], "relaxed_in": "r²SCAN", "starting_structure": "a calculated one from the Open Quantum Materials Database"}, "values": {"gap_slope_with_pressure_meV_per_GPa": 45.6, "gap_slope_with_log_volume_eV": -2.66, "least_direct_gap_slope_with_log_volume_eV": -2.59, "hydrostatic_bulk_modulus_GPa": 58.5}, "ground_state": {"method": "r²SCAN", "program": "dft", "energy_above_hull_meV_per_atom": 38, "band_gap_eV": 0.95, "magnetic_order": "none"}, "notes_on_the_results": {"notes": ["With 2% less and more volume (steps of 0.02 in ln V), and the shape and atoms relaxed, the pressure changes by +1.23 and −1.11 GPa, which is a bulk modulus of 58.5 GPa. Each 1% of volume changes a by 0.37%, b by 0.28% and c by 0.35%.", "The r²SCAN gap changes by +54 meV when squeezed and by −52 meV when stretched, so dE/d ln V is −2.66 eV and dE/dP is 45.6 meV per GPa.", "The least direct gap changes by +53 meV when squeezed and by −51 meV when stretched, so its dE/d ln V is −2.59 eV and its dE/dP is 44.2 meV per GPa."]}, "run_times": {"this_property": ["r²SCAN relaxation in a fixed cell, 8 runs (8 atoms, 200 k-points): from 10 s (3 steps) to 23 s (5 steps) on 16 vCPUs (AMD EPYC), summing to 2.0 min.", "r²SCAN single point with band energies, 3 runs (8 atoms, bands at 34 k-points): from 18 s (4×4×4 k-mesh) to 24 s (128 k-points) on 4 vCPUs (AMD EPYC), summing to 61 s.", "Together these used 36 vCPU-minutes."]}}